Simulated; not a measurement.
{"formula": "FeRhAu", "space_group": "Cmcm", "property": "magnetocrystalline anisotropy and orbital moments", "method": {"name": "r²SCAN with spin–orbit coupling, in the projected form, by second variation, summed by tetrahedra", "program": "dft", "known_error": "On 20 ferromagnetic metals in our tests, given their measured structures and orders, it had the measured easy direction for 16 and the anisotropy constant within a factor of two for 10, but another order can reverse its sign. r²SCAN has no unique form for spins that can tilt. On 60 random magnets with small cells, in the DFT code but with smearing, older PAW data and coarser k-meshes, the spin–orbit part in its multicollinear form, which we trust less, differed from the projected form's by a median of 21%, and had the other sign for 6. In the projected form, second variation came within 10% of self-consistent runs for 56 of the 58 of those that had both."}, "notes": ["The anisotropy field is 2K/M, the magnetic hardness is √(K/μ₀M²), and the bound on the energy product is for a coercivity as large as that field.", "With so heavy an element, second variation can be a third off a self-consistent result.", "The anisotropy is for 0 K, and includes the dipolar energy. We haven't tested the orbital moments against measurements.", "The remaining notes are on the crystal's structure and ground state.", "r²SCAN puts the magnetic metals Cr, Fe and Co too low in energy beside many of their compounds, so one that has been made can seem unstable, most of all where that element is among its competing phases.", "The magnetic orders were compared without spin–orbit coupling, which is strong on Rh, and can change which is lowest.", "r²SCAN can give a metal moments that are too large, or that the real one lacks, and can choose the wrong order."], "structure": {"cell": {"a": 3.99, "b": 11.004, "c": 4.034}, "sites": [["Fe", "4c", 0, 0.2489, 0.25], ["Rh", "4c", 0, 0.6063, 0.25], ["Au", "4c", 0, 0.9126, 0.25]], "relaxed_in": "r²SCAN", "starting_structure": "a calculated one from the Alexandria database"}, "values": {"anisotropy_constant_MJ_per_m3": 1.19, "anisotropy_energy_meV_per_magnetic_atom": 0.33, "easy_axis": "a", "hard_axis": "b", "direction_is_clear_of_the_k_point_error": true, "anisotropy_field_T": 2.7, "magnetic_hardness_parameter": 1.12, "bound_on_the_energy_product_kJ_per_m3": 237, "spin_magnetisation_T": 1.09, "orbital_moments_μB": {"spins along a": {"Fe": 0.042, "Rh": 0.057, "Au": 0.031}, "spins along c": {"Fe": 0.042, "Rh": 0.053, "Au": 0.032}}}, "ground_state": {"method": "r²SCAN", "program": "dft", "energy_above_hull_meV_per_atom": 107, "magnetic_order": "ferromagnetic"}, "notes_on_the_results": {"notes": ["Spin–orbit coupling is added to the collinear state by second variation. In r²SCAN the spin moments within atomic spheres are Fe 3.32, Rh 0.85, Au 0.08 μB. The magnetic atoms are taken to be those of Fe.", "The easiest direction is a. Spins along c cost 0.329 meV per magnetic atom more, and along b, the hardest, 0.552. The barrier between the first two is K = 1.19 MJ/m³, to within about 0.13 from the k-points and how they are summed.", "In meV per magnetic atom, the energy along c less that along a is made of +0.308 from spin–orbit coupling in second variation with smearing, +0.022 from removing the smearing and −0.001 from the dipolar fields between the atoms (without a sample's shape). Half the change in each element's spin–orbit energy is Fe +0.078, Rh +0.258, Au −0.050. That splits what two elements cause together equally between them, and would add up to the first part if second order were exact.", "Orbital moments are means over a site's atoms, projected on orthogonalised (Löwdin) atomic orbitals, in second variation, and positive where parallel to the atom's spin.", "The dipolar part is summed over the spin density of the run without spin–orbit coupling. It leaves out each atom's field on itself, taking an atom to be all the points that lie nearest to it. With touching spheres as the atoms, it would be +0.000 meV per magnetic atom, in place of −0.001.", "In its projected form, r²SCAN sees the spin density only along the direction that is being tested, so a tilt of the spins away from that direction has no exchange field.", "The finest k-mesh has 14,580 points. The directions' energies are summed on it by tetrahedra, which have no smearing but converge more slowly with the k-mesh. The density, the spin and orbital moments and the elements' shares have a Gaussian smearing of 0.1 eV. The PAW data and the cutoff, of 561 eV, are the defaults of the DFT code."]}, "run_times": {"this_property": ["r²SCAN single point (6 atoms, 540 k-points, spin-polarised): 58 s on 4 vCPUs (Intel Xeon).", "NumPy and SciPy, dipolar sum over the spin density: 7 s on 4 vCPUs (Intel Xeon).", "r²SCAN single point with force-theorem magnetic anisotropy, continued from the converged state, 2 runs (6 atoms, 540 k-points, spin-polarised): 8.0 min (4,320-point k-mesh for the non-self-consistent bands) and 16 min (14,580-point k-mesh for the non-self-consistent bands) on 4 vCPUs (Intel Xeon).", "Together these used 1.7 vCPU-hours."]}}